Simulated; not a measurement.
{"formula": "CsH5I2O6F4", "space_group": "P2_1/c", "property": "effective masses", "method": {"name": "r²SCAN without spin–orbit coupling or phonons, as the bare bands' conductivity masses, averaged over each edge's carriers at 300 K", "program": "The DFT code and BoltzTraP2 26.3.1", "known_error": "In our tests against HSE06 with spin–orbit coupling, r²SCAN's mean masses were 8% off for the electrons of 12 semiconductors and 13% off for the holes of nine, which were mostly too light."}, "notes": ["A carrier's mass is the harmonic mean over directions.", "The distance to the next band is the least at one k-point, among the states within 0.1 eV of the edge.", "Spin–orbit coupling on its heavy atoms can change the masses markedly.", "Values are capped at 50 mₑ. A heavier mass is only rough, and the interpolation's noise can make it far too light.", "Coordinates of k are in the reciprocal axes of the conventional cell.", "The remaining notes are on the crystal's structure and ground state.", "The gap in r²SCAN is typically 20 to 30% too narrow, by our tests.", "With spin–orbit coupling a gap in r²SCAN is usually too narrow, so it needn't be nearer the real one than the gap without."], "values": {"electron_mass_mₑ": 1.2, "electron_masses_by_direction_mₑ": {"along a": 0.5, "along b": 2.4, "along c": "over 50"}, "electron_density_of_states_mass_mₑ": 2.9, "effective_density_of_conduction_states_at_300_K_per_cm3": 1.3e+20, "conduction_bottom_at": "zone-boundary point k = (0.5, 0, 0)", "distance_to_the_next_conduction_band_eV": 0.0, "hole_mass_mₑ": 2.0, "hole_masses_by_direction_mₑ": {"along a": 0.85, "along b": 3.4, "along c": 17}, "hole_density_of_states_mass_mₑ": 2.8, "effective_density_of_valence_states_at_300_K_per_cm3": 1.2e+20, "valence_top_at": "zone-boundary point k = (0.5, 0, 0)", "distance_to_the_next_valence_band_eV": 0.0}, "structure": {"cell": {"a": 4.501, "b": 7.914, "c": 13.92, "beta": 91.22}, "sites": [["Cs", "2a", 0, 0, 0], ["H", "2c", 0, 0, 0.5], ["H", "4e", 0.1696, 0.0751, 0.3933], ["H", "4e", 0.1878, 0.5778, 0.1048], ["I", "4e", 0.4859, 0.1892, 0.7058], ["O", "4e", 0.0044, 0.5992, 0.0659], ["O", "4e", 0.095, 0.2181, 0.7033], ["O", "4e", 0.486, 0.0273, 0.3363], ["F", "4e", 0.4824, 0.0947, 0.8396], ["F", "4e", 0.5091, 0.241, 0.0678]], "relaxed_in": "r²SCAN", "starting_structure": "a measured one from the Crystallography Open Database"}, "ground_state": {"method": "r²SCAN", "program": "dft", "energy_above_hull_meV_per_atom": 0, "magnetic_order": "none"}, "notes_on_the_results": {"notes": ["Electrons, whose edge lies at the zone-boundary point k = (0.5, 0, 0): 0.50 mₑ along a, 2.42 along b and 190 along c, with a harmonic mean of 1.23. Their density-of-states mass, with all bands and valleys, is 2.94 mₑ. At the edge's own wavevector, the next band lies 0.01 eV higher. Among the states within 0.1 eV of the edge, that vertical distance falls to zero."]}, "run_times": {"this_property": ["r²SCAN single point with band energies, 5 runs (36 atoms, 24 k-points): from 22 s (bands at 38 k-points) to 81 s (bands at 320 k-points) on 16 vCPUs (AMD EPYC), summing to 3.4 min.", "BoltzTraP2, band interpolation and Boltzmann transport (36 atoms, 8 bands, 383 irreducible k-points): 4 s on 4 vCPUs (Intel Xeon).", "Together these used 55 vCPU-minutes."]}}